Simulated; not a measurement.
{"formula": "VCuZn2", "space_group": "P4/mmm", "property": "optical response and colour of a metal", "method": {"name": "r²SCAN", "program": "dft", "known_error": "In our tests on 21 metals, its reflectance near 633 nm missed the measured one by 4 percentage points in the median, but by 19 to 28 in copper, TiN and AuAl₂, and in an earlier test by 38 in VN."}, "notes": ["The spectrum is that of independent particles, without local fields or spin–orbit coupling. The free electrons' damping isn't calculated, but taken as 0.1 eV. The transitions between bands are smeared by 0.1 eV, and their lifetimes, which would smooth peaks and dips, are left out.", "A reflectance is a flat surface's at normal incidence, and the colour is that of its mirror reflection in daylight. They and ε are means over polarisations. The film is free-standing and has that mean ε, and the sunlight is AM1.5G. The sphere is far smaller than the wavelength, and a value for a range is a mean over photon energy. The dip is the lowest clear local minimum from 390 to 750 nm, and its place is only rough.", "r²SCAN puts the filled d bands of Cu too high, so any transitions from them begin too low, in a true metal by some tenths of an eV. These are the figures of the magnetic order that is given, and can change much with that order. The plasma energy and colour can be far off if the moments are false.", "The lowest plasmon is taken as the first energy at which ε₁ rises through zero with an ε₂ under 2, or under 5 if that zero is sharp. The strongest peak of energy loss can lie far higher. Over 8 eV ε₁ often grazes zero, so the plasmon can be many eV wide, and another zero could have counted. Its energy hasn't been tested against measurement."], "caution": "The crystal's structure or ground state is in some doubt; see the notes after the results.", "values": {"unscreened_plasma_energy_of_free_electrons_eV": 5.24, "least_unscreened_plasma_energy_over_polarisations_eV": 4.12, "polarisation_of_plasmon_and_onset": "across c", "lowest_plasmon_eV": 15.17, "interband_onset_eV": null, "reflectance_percent": {"450 nm": 57, "550 nm": 56, "633 nm": 54, "650 nm": 54}, "permittivity_at_633_nm": {"ε1": 2.8, "ε2": 24}, "dip_in_reflectance": {"wavelength_nm": 720, "reflectance_percent": 53}, "interband_ε2": {"0.5 eV": 31, "0.75 eV": 14, "1 eV": 15, "1.25 eV": 20, "1.5 eV": 27, "2 eV": 24, "3 eV": 17, "5 eV": 7.6}, "colour_CIELAB": {"L*": 80, "a*": -3, "b*": -1, "C*": 3}, "sunlight_absorbed_by_an_opaque_piece_percent": 41, "daylight_through_a_10_nm_film_percent": 17, "width_of_hyperbolic_range_eV": 0.0, "absorption_of_a_small_sphere_in_water_um2_per_um3": {"400 to 700 nm": 12, "700 to 1350 nm": 5.6}, "mean_interband_ε2_from_800_to_2500_nm": 20}, "structure": {"cell": {"a": 2.7, "c": 7.229}, "sites": [["V", "1a", 0, 0, 0], ["Cu", "1b", 0, 0, 0.5], ["Zn", "2h", 0.5, 0.5, 0.2669]], "relaxed_in": "r²SCAN", "starting_structure": "a calculated one from the Alexandria database"}, "ground_state": {"method": "r²SCAN", "program": "dft", "energy_above_hull_meV_per_atom": 0, "magnetic_order": "antiferromagnetic"}, "notes_on_the_results": {"notes": ["The free electrons' plasma energy is 5.24 eV (5.7 across c and 4.1 along c). The plasmon is given for light polarised across c, where the crystal conducts best. That polarisation's ε₁ first rises through zero at 1.26 eV, but with an ε₂ of 20 that is too damped to count as a plasmon. The lowest zero that is sharp, or has little loss, is the plasmon at 15.17 eV.", "Up to 8 eV, the mean ε₂ of the transitions between bands has local peaks of 27 at 1.5 eV and 9.8 at 5.3 eV. For light polarised across c, the ε₂ of the transitions between bands is already over 1 at 0.3 eV, the lowest energy that is looked at, so no onset is given. A clear window, in which it stays under 1 just above the plasmon, is looked for only where the plasmon lies under 5 eV.", "At 633 nm, by axis, ε is 5.6 + 20i across c and −2.8 + 33i along c. Depending on the polarisation, it reflects 50% across c and 63% along c, a contrast of 13 points.", "Between 0.5 and 5 eV, a small sphere of it in water absorbs with its most prominent peak at 4.76 eV, where its cross-section for each volume is 72 μm² per μm³ and ε is −3.5 + 6.2i for the polarisation that absorbs most. The sphere's plasmon needs ε₁ near −3.5 and a small ε₂.", "From 1.88 eV to 2.39 eV, ε₁ is negative for one polarisation and positive for another, and that is the widest of several such stretches. But to count as hyperbolic it has to be larger in size than ε₂ in both, and no such range is 0.05 eV wide. Within that stretch it comes nearest at 2.29 eV, where ε is 4.1 + 25i across c and −4.1 + 28i along c.", "The remaining notes are on the crystal's structure and ground state.", "Only some starts reach its moments, and DFT often gives such a metal moments that the real one lacks, so this one's may not be real."]}, "run_times": {"this_property": ["r²SCAN single point with independent-particle optics (8 atoms, 972 k-points, 486-point k-mesh for the optics, 102 bands, k·p interpolation between the k-points, spin-polarised): 2.0 min on 4 vCPUs (AMD EPYC)."]}}